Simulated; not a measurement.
{"material": "MnAs on 4H-SiC(000-1)", "family": "contacts to silicon carbide", "design": {"semiconductor": "4H-SiC", "face": "(000-1)", "contact": "MnAs"}, "method": "Our DFT code. The contact is strained by up to 7% to fit the semiconductor's face, in up to eight orientations. For each, the learned potential PET-MAD searches where the two crystals end and how their outer atoms lie. Cells are ranked by its interface energy plus its energy for straining 1 nm of the contact. The lowest four, of those within 0.4 J/m² of the lowest, are relaxed in r²SCAN with PAW at 480 eV. Each alternates semiconductor and contact, with no vacuum and two interfaces, which are searched separately. Unless the face is polar, its barrier is the mean of the two. The electrostatic potential in the semiconductor's middle places the bulk's HSE06 band edges against r²SCAN's Fermi level, and the result is the mean over the cells. A cell's k-mesh is shifted to leave out the zone's centre and its other high-symmetry points, so that r²SCAN's narrow gap holds the Fermi level back less. VASP supplied the edges' small steps from the k-mesh to the true extrema, and the valence edge's rise by spin–orbit coupling.", "check_against_measurements": {"summary": "This method failed its comparison with measurements on such contacts. Against 8 published barriers of cleanly laid or reacted contacts on bare 6H-SiC, it was 0.39 eV off (root mean square), and 0.18 eV too high on average. Seven more, on oxygen-covered 3C-SiC, were 0.71 eV too low. Over all 15, the difference between two contacts was 0.51 eV off, which is worse than the 0.41 eV of predicting none, and had the right sign in only 12 of 23 pairs that differ by 0.2 eV or more. Most compounds, and interface energies, are unchecked. The calculated gaps are 0.11 to 0.14 eV under the measured ones in Hara's thesis (Kyoto University). So these values are this method's, and aren't known to be a real contact's.", "properties": {}}, "no_result": "1 of its 1 cells gave no result, as their electrons didn't reach self-consistency, their distances or energies were impossible, or their runs were lost.", "run_times": ["structure search with the learned potential PET-MAD (99 atoms): 813 s on 16 vCPUs (AMD EPYC)."]}